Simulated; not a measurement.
{"step": "SiF3N(CH3)2* → SiF2N(CH3)2* + F*", "face": "TaSi₂(10-12)", "about": "Part of a network of reactions for the thermal atomic layer deposition of TaSi2 on itself. The slab was cut from the crystal at rev-vdW-DF2's lattice (a = 4.800, c = 6.586 Å), and is 7.6 Å thick, with its lowest 52% of atoms held and Si outermost. In rev-vdW-DF2 it had the lowest surface energy of 24 endings of 6 low-index faces that aren't polar, each in its smallest cell, at chemical potentials midway between those of the film's equilibria with its two neighbouring solids. In rev-vdW-DF2's tests of this slab with Cl, CO and an adatom, a finer k-mesh than the energies' moved an energy of adsorption by up to 0.009 eV (0.6%), a wider cell (where the site was the same) by 0.01 eV (0.7%), and more held layers by 0.06 eV (3.8%), where the percentages are of those energies' mean size.", "method": "Plane-wave PAW DFT in our DFT code. rev-vdW-DF2 made the structures and vibrations, from starts that learned potentials proposed, and r²SCAN+rVV10, optB88-vdW and RPBE are single points on those structures. optB88-vdW is close kin to rev-vdW-DF2, so their agreement shows little, and RPBE has no dispersion, so it binds large fragments too weakly. A star marks what is adsorbed. Each fragment is alone in its cell on a clean face, where a film that grows is crowded and rough. Energies are electronic, with no zero-point energy unless they say so. The slab is Ta27Si60, with its lowest 45 atoms held, in a cell of 1.53 nm² by 25 Å, with a dipole correction. Its k-mesh is 2×2 shifted for structures and 3×3 shifted for energies, which are extrapolated from a Gaussian smearing of 0.2 eV. Each energy had a search for lower electronic states. rev-vdW-DF2's also tested for a magnet, and the other methods have spin only where it found one. Wavenumbers are with the slab held still, so by the reduced mass the stretch of a bond to one of its atoms is too low, by up to about half where that atom is much the lighter. Reactants and products are each at their lowest found, and apart, from runs that aren't among those timed here. For a metal complex that any cycle doses, a whole silane, H2, O2, O3 and N2O, that is only among the forms in which it lands from the gas. Free molecules and solids were relaxed in rev-vdW-DF2 too, in cells and meshes of their own, and each method has one cutoff for them and the slab. Atoms count as bonded within 1.22 times the sum of their covalent radii plus 0.1 Å, and hollows of different stacking aren't told apart.", "search": "The learned potential PET-MAD began 18 scans and 40 guesses with the bonds half made, and refined the lowest, which it also tried at 24 other places. Another learned potential climbed from 32 copies of the lowest tops. DFT tried 3 of the lowest paths, and a lower one may exist. Moves between sites and conformers are taken to be faster than the step. One calculator jumped between all these structures, which is the likely cause of any warning on its trajectory's energy.", "known_errors": ["Against 15 barriers of small molecules on Ru, Rh, Ir and NiAl, derived from measurements (three are those of functionals that match molecular beams, one of them RPBE), the mean absolute error was 0.41 eV (46% of the mean size) in rev-vdW-DF2, 0.50 (55%) in r²SCAN+rVV10, 0.35 (39%) in optB88-vdW and 0.16 (18%) in RPBE. On average rev-vdW-DF2 put the 7 from the gas 0.56 eV (77%) too low, the 5 splittings on the surface 0.29 eV (31%) too low and the 3 recombinations 0.28 eV (22%) too high. In rev-vdW-DF2, 29 differences between them of over 0.2 eV (0.87 on average) were 58% off, and 86% had the right sign. So rev-vdW-DF2 missed our pass mark (0.2 eV and 25%, with differences under 50% off and 85% right in sign). RPBE met it. Trends between faces are barely tested. No measured case had a halogen, a precursor or a large ligand, or was on Mo or a silicide.", "A random 162 steps were searched again on PET-MAD alone, about three times as hard and from another seed. In rev-vdW-DF2 its top was over 0.1 eV lower (about 14% of a typical barrier) in 24, and that much higher in 11. Only 10 of the lower ones were converged saddles that lead to the products, and those were at most 0.5 eV lower.", "As a test of the program alone, VASP made r²SCAN+rVV10 single points on the same structures for 1099 steps of smaller fragments without spin. Its barriers differed from our DFT code's by a mean 0.004 eV (0.6% of their mean size), and by at most 0.03."], "outcome": "The top is a saddle that was converged on DFT's forces, with a negative curvature along its mode. DFT relaxations from its two sides gave the structures before and after it. Those could stop at 0.05 eV/Å, so either may be a shelf and no true minimum. It's the highest point of a path of several stages, not all of which DFT followed.", "top_above_the_reactants_eV": {"rev-vdW-DF2": 0.53, "r²SCAN+rVV10": 0.55, "optB88-vdW": 0.62, "RPBE": 0.96, "range": "0.43 eV, 65% of their mean size (0.09 eV without RPBE)"}, "top_above_the_free_molecule_eV": {"rev-vdW-DF2": -0.05, "r²SCAN+rVV10": -0.1, "optB88-vdW": -0.05, "RPBE": 1.26, "range": "1.36 eV, 373% of their mean size (0.05 eV without RPBE)", "signs": "differ, but only by RPBE's"}, "reaction_energy_eV": {"rev-vdW-DF2": -0.78, "r²SCAN+rVV10": -0.78, "optB88-vdW": -0.7, "RPBE": -0.6, "range": "0.18 eV, 25% of their mean size (0.08 eV without RPBE)", "signs": "agree"}, "rates": {"about": "By transition-state theory, at kT/h over the highest in free energy of the top and the two sides, with no tunnelling, diffusion or count of equivalent paths. Where two fragments meet, a constant is per site, and is to be multiplied by both coverages. The adsorbate's atoms vibrate harmonically on a rigid slab, with imaginary modes and those under 50 cm⁻¹ raised to that, which understates the entropy of what is loosely bound.", "°C": [200, 300, 400], "forward": {"rev-vdW-DF2_zero_point_change_to_the_top_eV": -0.03, "rev-vdW-DF2_prefactor_over_the_top_at_300_°C_per_s": "1.5e+11", "log10_rate_constant_per_s": {"rev-vdW-DF2": [5.9, 6.8, 7.5], "r²SCAN+rVV10": [5.7, 6.7, 7.4], "optB88-vdW": [5.0, 6.1, 6.8], "RPBE": [1.3, 3.1, 4.3], "range": [4.6, 3.7, 3.2], "range_without_RPBE": [0.9, 0.7, 0.7]}}, "backward": {"rev-vdW-DF2_zero_point_change_to_the_top_eV": -0.01, "rev-vdW-DF2_prefactor_over_the_top_at_300_°C_per_s": "1.8e+12", "log10_rate_constant_per_s": {"rev-vdW-DF2": [-1.6, 0.8, 2.5], "r²SCAN+rVV10": [-1.8, 0.7, 2.4], "optB88-vdW": [-1.7, 0.7, 2.5], "RPBE": [-4.3, -1.4, 0.7], "range": [2.7, 2.2, 1.8], "range_without_RPBE": [0.2, 0.1, 0.1]}}, "from_the_gas": {"about": "Of an ideal gas that is trapped at every collision, and then either leaves or takes this step, on 15 sites a nm².", "collisions_per_site_and_s_at_10_Pa": [7100.0, 6500.0, 6000.0], "log10_chance_per_collision": {"rev-vdW-DF2": [-5.7, -5.6, -5.6], "r²SCAN+rVV10": [-5.3, -5.3, -5.3], "optB88-vdW": [-5.7, -5.7, -5.6], "RPBE": [-19.7, -17.2, -15.4], "range": [14.4, 11.9, 10.1], "range_without_RPBE": [0.4, 0.4, 0.3]}}}, "in_rev-vdW-DF2": {"apart": {"SiF3N(CH3)2*": "no bond to the slab", "SiF2N(CH3)2*": "N to 1 Si; Si to 1 Si and 1 Ta", "F*": "F to 1 Si"}, "along_the_path": {"before": {"eV_against_the_top_on_the_structures_mesh": -0.08, "parting_Si10–F11_Å": 1.77, "bonded": "N to 1 Si; Si to 2 Si and 1 Ta; F to 1 Ta"}, "top": {"eV_against_the_top_on_the_structures_mesh": 0.0, "parting_Si10–F11_Å": 2.07, "bonded": "N to 1 Si; Si to 1 Si and 1 Ta; F to 1 Ta"}, "after": {"eV_against_the_top_on_the_structures_mesh": -0.84, "parting_Si10–F11_Å": 2.96, "bonded": "N to 1 Si; Si to 1 Si and 1 Ta; F to 1 Si and 1 Ta"}}, "at_the_top": {"bonds_to_the_slab_Å": {"N5–Si(s)": [1.94], "Si10–Ta(s)": [2.67], "Si10–Si(s)": [2.67], "F11–Ta(s)": [2.19]}, "own_bonds_Å": {"C1–N5": 1.49, "N5–C6": 1.49, "N5–Si10": 1.93, "Si10–F11": 2.07, "Si10–F12": 1.64, "Si10–F13": 1.61}, "bader_charge_e": -1.02, "bader_charges_e": {"C1": 0.28, "N5": -1.5, "C6": 0.29, "Si10": 2.19, "F11": -0.78, "F12": -0.88, "F13": -0.84}, "work_function_eV": {"clean": 4.94, "with_it": 4.68}, "d_band_centre_of_the_bonded_atoms_when_clean_eV": 0.62, "largest_move_of_a_slab_atom_Å": 0.24, "wavenumbers_cm-1": "180i 69 78 92 129 150 176 186 197 228 243 251 289 323 356 380 411 507 518 747 830 871 997 1075 1095 1147 1204 1387 1415 1423 1432 1443 1452 2942 2945 3013 3013 3060 3063", "structure_Å": "C1 0.00 0.00 2.55; H2 -0.95 0.17 2.03; H3 -0.10 0.31 3.60; H4 0.24 -1.07 2.51; N5 1.11 0.78 1.91; C6 2.39 0.40 2.57; H7 2.54 -0.68 2.48; H8 3.23 0.92 2.10; H9 2.34 0.68 3.64; Si10 0.79 2.66 1.68; F11 -1.23 2.32 1.36; F12 2.35 3.10 1.88; F13 0.26 3.16 3.11; Si(s) 1.07 0.61 -0.02; Ta(s) -0.48 2.63 -0.67"}}, "notes": ["SiF3N(CH3)2* is taken as it lands from the gas, with no full bond from its Si to the slab. A form with one may be much lower, and may be the one in which it lands on another face.", "In RPBE the reactant lies above the free molecule at this structure, so that method's rates here mean little."], "run_times": ["a search for a fragment's poses with the learned potential PET-MAD (100 atoms): 1,526 s on 16 vCPUs (Intel Xeon).", "a search for a step's saddles with the learned potential PET-MAD (100 atoms): 3,214 s on 16 vCPUs (Intel Xeon).", "rev-vdW-DF2 search for a saddle and its ends in our DFT code, with the learned potential PET-MAD choosing the steps, 2 runs (100 atoms): 718 to 1,400 s each on 16 vCPUs (AMD EPYC).", "rev-vdW-DF2 relaxation of a slab in our DFT code (87 atoms): 36 s on 16 vCPUs (AMD EPYC).", "rev-vdW-DF2 single point on a slab in our DFT code, with a search for lower electronic states, 3 runs (87 to 100 atoms): 24 to 339 s each on 16 vCPUs (AMD EPYC).", "r²SCAN+rVV10 single point on a slab in our DFT code, with a search for lower electronic states, 2 runs (87 to 100 atoms): 135 to 341 s each on 16 vCPUs (AMD EPYC, Intel Xeon).", "optB88-vdW single point on a slab in our DFT code, with a search for lower electronic states, 2 runs (87 to 100 atoms): 43 to 82 s each on 16 vCPUs (AMD EPYC).", "RPBE single point on a slab in our DFT code, with a search for lower electronic states, 2 runs (87 to 100 atoms): 48 to 85 s each on 16 vCPUs (AMD EPYC, Intel Xeon).", "searches for saddles and their ends with a learned potential, and not DFT (100 atoms): 8 s on one shared H100.", "rev-vdW-DF2 force constants of an adsorbate by finite differences in our DFT code, 3 runs (100 atoms): 794 to 1,171 s each on 16 vCPUs (AMD EPYC, Intel Xeon)."]}